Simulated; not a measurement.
{"case": "Al in place of Si at the interface of C54-TiSi₂(111) on Si(001)", "method": "The results below are calculated by density functional theory, and not measured. Each follows the name of its functional. The learned potential PET-MAD relaxed 312 starting structures. From its lowest and displacements of the best, r²SCAN in our DFT code (PAW, 500 eV, Gaussian smearing of 0.1 eV) relaxed 30 to 0.02 eV/Å on a shifted 3×2 k-mesh, and gave the listed sites' values on 6×4. The slab has a dipole correction. Its two ends are held, at the distance that PET-MAD's relaxation or else the clean cell gave, unless r²SCAN's stress across it was over 0.3 GPa and so reset that. HSE06, also in our DFT code, ran on the whole cell at r²SCAN's structures. Its value is its difference from r²SCAN on 3×2, added to r²SCAN's. Taking that on 2×1 instead moves the energies and shifts that are given by up to 0.04 eV. For 4 of HSE06's sites our DFT code warned that a state with a gap or unpaired electrons might lie lower, which wasn't pursued. Band edges are the bulk crystal's in the same functional, placed in the cell by the potential at its atoms. For the lower density, only each region's lowest site, and any undistorted rival of a distorted one, were relaxed again by r²SCAN in a wider cell, with spin where they had it and values on 3×3. The meshes leave a change of under about 0.03 eV between the densities unresolved. A site has spin only where a moment is given. Nothing has spin–orbit coupling.", "check_against_measurements": "This method failed its check against measurements: r²SCAN missed 14 segregation and partition energies at silicides and germanides by 0.46 eV (root mean square), against 0.28 eV for guessing zero, though nearly all of those rest on one study each and about half weren't at equilibrium. Its shifts at the lowest site missed 22 measured changes in the effective barrier, mostly at unknown densities of dopant, by 0.26 eV, against 0.29 eV for guessing no change, and had the right sign for only 11 of the 15 that were 0.1 eV or more. No measurement tested the segregation energy from the semiconductor's interior, which site is lowest, the barriers themselves, or any value in HSE06 or at the lower density.", "numerical_checks": "In 24 cases at contacts, r²SCAN single points in VASP came within 0.08 eV of our DFT code's for one segregation energy each and any shift, and a finer k-mesh moved those by up to 0.04 eV. A longer search found no lower site for that energy but for a form of Se in Si that only a dense sheet can take. A slab thinner by a fifth moved four dopants' energies at one contact by up to 0.07 eV from the semiconductor's interior and 0.13 eV from the metal's.", "limits": "This is one ordered interface at 0 K, with one dopant atom in each cell. It has no steps, dislocations, vacancies, clusters or second phases, which can dominate a real sample, and nothing tests whether so much of the dopant would dissolve.", "interface": "Calculated figures here are r²SCAN's, unless another method is named. C54-TiSi₂ (space group Fddd, with a = 8.23, b = 4.78 and c = 8.52 Å before straining) is laid with its (111) face on Si(001), and its [1 0 −1] direction along the semiconductor's [1 1 0]. The semiconductor has r²SCAN's own lattice, and the contact is strained to fit it, by −2.5% along that direction and +1.2% across it, with a shear strain of 1.3%. That leaves it under a mean compression of 1.7 GPa, which a relaxed film lacks. That stress raises a dopant's energy inside the contact by about 0.05 eV for each 5 Å³ that it adds, and does the opposite for one that shrinks the crystal. This orientation was picked because it fits a small cell, and needn't be the one in which a real film grows. The Si ends in a plane of 6 Si, with 2 bonds between those atoms. The next plane has 1 Si, and the one over it 4 Ti and 3 Si. At the interface, 1 Si lies off the contact's own sites, and is counted with it. The bonds from the semiconductor to the contact, up to 1.2 times the sum of the covalent radii, are 19 Si–Ti of 2.52 to 3.12 Å and 5 Si–Si of 2.36 to 2.57 Å. The slab has 30 Å of the semiconductor under 16 Å of the contact. The contact's far face is held on the strained crystal's sites, and is bare. Hydrogen closes every bond of the semiconductor's far face. The learned potential PET-MAD searched over where each crystal ends and how the two lie, with single atoms of Ti and Si added or removed, and r²SCAN relaxed 10 of its lowest structures. The lowest of those was taken. Short anneals with that potential then found no lower arrangement of the same atoms. The search may have missed a lower structure, and kept only abrupt ones, so any mixing or further reaction of the two crystals is left out. The structure wasn't compared with a measured one.", "definitions": "The segregation energy is that of the cell with Al on the lowest site found at the interface, less that with it on the lowest found in one side's interior, both in place of Si. It is negative where the dopant prefers the interface, which reaches from about 4.0 Å under the boundary to 3.9 Å over it. The boundary is the height at which Si, below, meets C54-TiSi₂. The energies in sites count from that lowest site at the interface. Every cell is neutral and has one dopant, so in an interior too the dopants form a sheet. Its carriers can pass to the other side, 1 to 2 nm away, so that reference isn't a bulk crystal's at a set Fermi level. The shift is the doped cell's barrier for electrons less the clean cell's, from the electrostatic potential at the deep atoms of each side, so that it includes any band bending in the first 1 to 2 nm. The barrier for holes changes by as much the other way. A barrier lies between the Fermi level and a band edge of bulk Si, and is negative where the Fermi level is in that band. Al was also tried in place of Ti or as an interstitial, with DFT only where the potential put that near the lowest. Sites that replace different atoms are compared at the chemical potentials that the crystals Si and TiSi₂ set.", "warnings": ["Some of these results are doubtful; see the notes after them."], "dopant_density_in_1e14_per_cm2": 1.12, "segregation_energy_eV": {"from the interior of Si": {"r2SCAN": -1.32, "HSE06": -1.5}, "from the interior of C54-TiSi₂": {"r2SCAN": -0.66, "HSE06": -0.77}}, "electron_barrier_shift_eV": {"r2SCAN": 0.03, "HSE06": 0.03}, "lowest_site_at_the_interface": {"relaxed_in": "r2SCAN", "place": "the first atomic layer of Si", "sort": "in place of Si", "height_over_the_boundary_A": -0.4, "neighbours": "5 Si at 2.48 to 2.67 Å and 3 Ti at 2.63 to 2.98 Å", "replaces_atom": 134}, "partition_energy_eV": {"inside C54-TiSi₂ less inside Si": {"r2SCAN": -0.66, "HSE06": -0.73}}, "barriers_eV": {"r2SCAN": {"clean": {"for electrons": 0.34, "for holes": 0.44}, "doped": {"for electrons": 0.37, "for holes": 0.41}}, "HSE06": {"clean": {"for electrons": 0.49, "for holes": 0.66}, "doped": {"for electrons": 0.52, "for holes": 0.63}}}, "at_a_lower_density_in_r2SCAN": {"dopant_density_in_1e14_per_cm2": 0.56, "segregation_energy_eV": {"from the interior of Si": -1.27, "from the interior of C54-TiSi₂": -0.69}, "electron_barrier_shift_eV": 0.02, "neighbours_at_the_interface": "5 Si at 2.49 to 2.66 Å and 3 Ti at 2.63 to 2.99 Å"}, "over_all_sorts_of_site_in_r2SCAN": {"lowest_sort": {"at the interface": "in place of Ti", "inside Si": "in place of Si", "inside C54-TiSi₂": "in place of Si"}, "segregation_energy_eV": {"from the interior of Si": -1.36, "from the interior of C54-TiSi₂": -0.7}, "electron_barrier_shift_eV": 0.08}, "sites": [{"relaxed_in": "r2SCAN", "place": "the interior of Si", "sort": "in place of Si", "height_over_the_boundary_A": -14.2, "neighbours": "4 Si at 2.42 to 2.43 Å", "replaces_atom": 87, "counts_as_the_interface": false, "energy_eV": {"r2SCAN": 1.32, "HSE06": 1.5}, "raises_the_upper_ends_levels_against_the_lowers_by_eV": {"r2SCAN": -0.46}}, {"relaxed_in": "r2SCAN", "place": "the seventh atomic layer of Si", "sort": "in place of Si", "height_over_the_boundary_A": -8.7, "neighbours": "4 Si at 2.42 Å", "replaces_atom": 80, "counts_as_the_interface": false, "energy_eV": {"r2SCAN": 1.2}, "raises_the_upper_ends_levels_against_the_lowers_by_eV": {"r2SCAN": -0.44}}, {"relaxed_in": "r2SCAN", "place": "the third atomic layer of Si", "sort": "in place of Si", "height_over_the_boundary_A": -3.2, "neighbours": "4 Si at 2.42 to 2.49 Å", "replaces_atom": 136, "counts_as_the_interface": true, "energy_eV": {"r2SCAN": 0.57, "HSE06": 0.62}, "electron_barrier_shift_eV": {"r2SCAN": 0.27, "HSE06": 0.32}}, {"relaxed_in": "r2SCAN", "place": "the second atomic layer of Si", "sort": "in place of Si", "height_over_the_boundary_A": -1.8, "neighbours": "5 Si at 2.43 to 2.76 Å and 1 Ti at 2.95 Å", "replaces_atom": 133, "counts_as_the_interface": true, "energy_eV": {"r2SCAN": 0.23}, "electron_barrier_shift_eV": {"r2SCAN": 0.13}}, {"relaxed_in": "r2SCAN", "place": "the second atomic layer of Si", "sort": "in place of Si", "height_over_the_boundary_A": -1.7, "neighbours": "4 Si at 2.46 to 2.51 Å and 2 Ti at 3.46 to 3.56 Å", "replaces_atom": 129, "counts_as_the_interface": true, "energy_eV": {"r2SCAN": 0.22}, "electron_barrier_shift_eV": {"r2SCAN": 0.16}}, {"relaxed_in": "r2SCAN", "place": "the first atomic layer of Si", "sort": "in place of Si", "height_over_the_boundary_A": -0.4, "neighbours": "5 Si at 2.48 to 2.67 Å and 3 Ti at 2.63 to 2.98 Å", "replaces_atom": 134, "counts_as_the_interface": true, "energy_eV": {"r2SCAN": 0.0, "HSE06": 0.0}, "electron_barrier_shift_eV": {"r2SCAN": 0.03, "HSE06": 0.03}}, {"relaxed_in": "r2SCAN", "place": "the first atomic layer of Si", "sort": "in place of Si", "height_over_the_boundary_A": -0.3, "neighbours": "4 Si at 2.45 to 2.68 Å and 3 Ti at 2.63 to 2.86 Å", "replaces_atom": 150, "counts_as_the_interface": true, "energy_eV": {"r2SCAN": 0.16}, "electron_barrier_shift_eV": {"r2SCAN": 0.01}}, {"relaxed_in": "r2SCAN", "place": "the second atomic layer of C54-TiSi₂", "sort": "in place of Ti", "height_over_the_boundary_A": 1.1, "neighbours": "7 Si at 2.43 to 3.02 Å and 3 Ti at 2.92 to 3.21 Å", "replaces_atom": 181, "counts_as_the_interface": true, "energy_eV": {"r2SCAN": -0.04, "HSE06": -0.22}, "electron_barrier_shift_eV": {"r2SCAN": 0.08, "HSE06": 0.08}}, {"relaxed_in": "r2SCAN", "place": "the interior of C54-TiSi₂", "sort": "in place of Si", "height_over_the_boundary_A": 6.8, "neighbours": "5 Si at 2.52 to 2.77 Å and 5 Ti at 2.59 to 2.83 Å", "replaces_atom": 207, "counts_as_the_interface": false, "energy_eV": {"r2SCAN": 0.7}}, {"relaxed_in": "r2SCAN", "place": "the interior of C54-TiSi₂", "sort": "in place of Si", "height_over_the_boundary_A": 7.2, "neighbours": "5 Si at 2.52 to 2.76 Å and 5 Ti at 2.60 to 2.82 Å", "replaces_atom": 211, "counts_as_the_interface": false, "energy_eV": {"r2SCAN": 0.66, "HSE06": 0.77}}], "change_in_an_electrons_potential_energy": {"about": "In r²SCAN, with the dopant on that lowest site: the median over the other atoms in slices of 4 Å, against the deep atoms of Si.", "height_over_the_boundary_A": [-30, -26, -22, -18, -14, -10, -6, -2, 2, 6, 10, 14], "eV": [0.0, 0.0, 0.0, 0.0, 0.0, 0.0, 0.0, -0.01, -0.02, -0.03, -0.03, -0.03]}, "structures": {"about": "Cartesian positions in Å, both relaxed in r²SCAN. The doped one has the lowest site at the interface, and began from PET-MAD's relaxed structure. Atoms count from 1.", "cell": [[7.6993, 0.0, 0.0], [0.0, 11.5489, 0.0], [0.0, 0.0, 60.6625]], "boundary_z": 38.3, "held_atoms": [1, 2, 9, 10, 17, 18, 25, 26, 33, 34, 41, 42, 49, 50, 51, 52, 53, 54, 55, 56, 57, 58, 59, 60, 203, 204, 205, 206, 219, 220, 221, 222, 235, 236, 237, 238, 251, 252, 253, 254], "clean": ["Si 1.613 9.619 7.873", "Si 1.961 11.544 9.159", "Si 3.881 7.694 10.517", "Si 3.844 9.618 11.877", "Si 5.769 5.768 13.237", "Si 5.772 7.693 14.598", "Si 7.697 3.843 15.958", "Si 7.697 5.767 17.319", "Si 1.613 1.920 7.873", "Si 1.961 3.844 9.159", "Si 3.881 11.543 10.518", "Si 3.844 1.919 11.877", "Si 5.769 9.618 13.237", "Si 5.772 11.542 14.598", "Si 7.697 7.692 15.958", "Si 7.697 9.617 17.319", "Si 1.613 5.769 7.873", "Si 1.961 7.694 9.159", "Si 3.881 3.844 10.517", "Si 3.844 5.769 11.877", "Si 5.769 1.918 13.237", "Si 5.772 3.843 14.597", "Si 7.697 11.542 15.958", "Si 7.697 1.918 17.319", "Si 5.462 9.619 7.874", "Si 5.810 11.544 9.159", "Si 0.032 7.694 10.517", "Si 7.694 9.618 11.877", "Si 1.920 5.768 13.237", "Si 1.922 7.693 14.597", "Si 3.847 3.843 15.957", "Si 3.847 5.767 17.319", "Si 5.462 1.920 7.873", "Si 5.811 3.844 9.159", "Si 0.032 11.543 10.517", "Si 7.694 1.919 11.877", "Si 1.920 9.618 13.237", "Si 1.922 11.542 14.597", "Si 3.847 7.692 15.958", "Si 3.847 9.617 17.319", "Si 5.462 5.769 7.874", "Si 5.810 7.694 9.159", "Si 0.032 3.844 10.517", "Si 7.694 5.769 11.877", "Si 1.920 1.918 13.237", "Si 1.922 3.843 14.597", "Si 3.847 11.542 15.958", "Si 3.847 1.918 17.318", "H 0.140 9.620 7.670", "H 2.180 9.618 6.500", "H 0.139 1.919 7.671", "H 2.179 1.920 6.500", "H 0.139 5.769 7.670", "H 2.180 5.769 6.500", "H 6.028 9.619 6.500", "H 3.989 9.619 7.672", "H 3.989 1.919 7.672", "H 6.028 1.919 6.500", "H 6.028 5.769 6.500", "H 3.989 5.769 7.673", "Si 1.922 1.918 18.679", "Si 1.922 3.842 20.042", "Si 3.847 11.541 21.400", "Si 3.848 1.915 22.763", "Si 5.773 9.617 24.120", "Si 5.771 11.537 25.488", "Si 7.699 7.697 26.848", "Si 7.698 9.619 28.219", "Si 1.932 5.773 29.555", "Si 1.918 7.683 30.941", "Si 3.842 3.825 32.275", "Si 1.922 5.766 18.680", "Si 1.922 7.691 20.041", "Si 3.847 3.842 21.404", "Si 3.848 5.766 22.766", "Si 5.772 1.914 24.126", "Si 5.774 3.837 25.489", "Si 7.696 11.537 26.847", "Si 0.001 1.908 28.211", "Si 1.924 9.614 29.587", "Si 1.938 11.531 30.966", "Si 3.855 7.686 32.285", "Si 1.922 9.616 18.680", "Si 1.923 11.542 20.039", "Si 3.847 7.690 21.402", "Si 3.847 9.617 22.761", "Si 5.773 5.765 24.128", "Si 5.775 7.696 25.483", "Si 0.002 3.836 26.849", "Si 0.001 5.767 28.201", "Si 1.923 1.901 29.579", "Si 1.928 3.847 30.904", "Si 3.872 0.005 32.345", "Si 5.771 1.918 18.679", "Si 5.771 3.842 20.041", "Si 7.696 11.542 21.398", "Si 7.696 1.914 22.763", "Si 1.921 9.619 24.119", "Si 1.923 11.538 25.488", "Si 3.843 7.698 26.831", "Si 3.843 9.607 28.213", "Si 5.761 5.772 29.539", "Si 5.775 7.672 30.925", "Si 7.695 3.896 32.238", "Si 5.772 5.767 18.680", "Si 5.772 7.691 20.041", "Si 7.696 3.840 21.403", "Si 7.696 5.765 22.763", "Si 1.922 1.913 24.123", "Si 1.921 3.838 25.482", "Si 3.847 11.536 26.853", "Si 3.846 1.913 28.212", "Si 5.768 9.608 29.574", "Si 5.761 11.537 30.927", "Si 7.689 7.646 32.308", "Si 5.771 9.616 18.679", "Si 5.771 11.542 20.038", "Si 7.696 7.691 21.402", "Si 7.696 9.619 22.759", "Si 1.921 5.765 24.123", "Si 1.918 7.695 25.477", "Si 3.844 3.836 26.844", "Si 3.842 5.775 28.182", "Si 5.775 1.917 29.570", "Si 5.760 3.863 30.905", "Si 7.678 11.518 32.282", "Si 3.830 5.750 33.620", "Si 5.869 1.981 35.017", "Si 5.734 3.862 36.501", "Si 0.124 11.241 37.838", "Si 3.899 9.591 33.672", "Si 5.705 5.711 35.012", "Si 5.696 7.583 36.441", "Si 7.649 4.513 37.838", "Si 3.860 1.950 33.712", "Si 5.806 9.567 35.093", "Si 5.909 0.021 36.325", "Si 0.091 7.155 37.721", "Si 0.005 5.739 33.724", "Si 1.812 1.990 34.929", "Si 1.864 3.818 36.444", "Si 3.823 0.622 37.142", "Si 7.676 9.575 33.644", "Si 1.980 5.737 35.074", "Si 1.965 7.712 36.377", "Si 3.824 2.926 37.617", "Si 7.666 1.963 33.528", "Si 1.930 9.582 34.946", "Si 1.792 0.007 36.178", "Si 3.771 7.650 37.939", "Ti 1.725 3.331 39.183", "Ti 4.665 9.131 40.071", "Si 3.154 7.198 40.528", "Si 3.262 5.378 38.974", "Si 2.482 4.306 41.379", "Ti 2.464 0.499 42.938", "Ti 5.565 6.344 43.834", "Si 4.046 4.374 44.209", "Si 4.740 5.311 41.680", "Si 3.982 2.467 42.602", "Ti 5.539 0.287 39.170", "Ti 0.909 6.141 40.026", "Si 6.990 4.340 40.477", "Si 7.066 2.334 39.066", "Si 6.293 1.379 41.383", "Ti 6.310 9.157 42.975", "Ti 1.717 3.456 43.843", "Si 0.180 1.515 44.238", "Si 0.859 2.430 41.706", "Si 0.127 11.156 42.688", "Ti 1.539 9.011 39.182", "Ti 4.736 3.364 40.068", "Si 3.208 1.419 40.447", "Si 3.116 11.001 39.068", "Si 2.390 10.050 41.391", "Ti 2.454 6.279 42.959", "Ti 5.562 0.557 43.862", "Si 4.027 10.153 44.234", "Si 4.690 11.066 41.708", "Si 3.981 8.251 42.633", "Ti 5.570 6.324 39.160", "Ti 0.888 0.459 40.163", "Si 7.080 10.033 40.670", "Si 6.706 9.175 38.554", "Si 6.286 7.250 41.322", "Ti 6.304 3.389 42.945", "Ti 1.711 9.206 43.854", "Si 0.184 7.255 44.225", "Si 0.868 8.129 41.669", "Si 0.132 5.358 42.611", "Si 3.283 1.521 45.115", "Ti 3.290 9.270 46.703", "Ti 6.403 3.544 47.595", "Si 4.872 1.588 47.964", "Si 5.558 2.528 45.438", "Si 4.819 11.232 46.355", "Si 4.126 10.286 48.872", "Ti 4.119 6.479 50.450", "Ti 7.243 0.750 51.350", "Si 5.714 10.343 51.711", "Si 6.411 11.287 49.181", "Si 5.654 8.439 50.104", "Si 4.971 7.536 52.580", "Ti 4.974 3.731 54.163", "Si 7.246 8.537 52.907", "Si 6.501 5.692 53.809", "Si 7.137 10.178 45.141", "Ti 7.141 6.381 46.703", "Ti 2.553 0.657 47.596", "Si 1.024 10.248 47.968", "Si 1.709 11.179 45.443", "Si 0.969 8.343 46.348", "Si 0.275 7.399 48.870", "Ti 0.271 3.592 50.449", "Ti 3.393 9.412 51.350", "Si 1.865 7.455 51.710", "Si 2.560 8.399 49.181", "Si 1.805 5.549 50.106", "Si 1.121 4.649 52.580", "Ti 1.124 0.843 54.163", "Si 3.396 5.649 52.907", "Si 2.651 2.805 53.809", "Si 3.284 7.298 45.125", "Ti 3.294 3.498 46.695", "Ti 6.403 9.315 47.602", "Si 4.873 7.357 47.967", "Si 5.558 8.289 45.449", "Si 4.818 5.463 46.340", "Si 4.127 4.511 48.867", "Ti 4.120 0.705 50.452", "Ti 7.243 6.523 51.352", "Si 5.715 4.566 51.711", "Si 6.410 5.513 49.181", "Si 5.655 2.664 50.102", "Si 4.971 1.762 52.580", "Ti 4.974 9.505 54.163", "Si 7.246 2.762 52.907", "Si 6.501 11.466 53.809", "Si 7.133 4.417 45.113", "Ti 7.140 0.613 46.700", "Ti 2.555 6.428 47.599", "Si 1.020 4.477 47.970", "Si 1.712 5.407 45.443", "Si 0.973 2.573 46.355", "Si 0.277 1.624 48.869", "Ti 0.271 9.368 50.449", "Ti 3.395 3.637 51.348", "Si 1.866 1.680 51.710", "Si 2.560 2.625 49.179", "Si 1.805 11.325 50.103", "Si 1.121 10.423 52.580", "Ti 1.124 6.618 54.163", "Si 3.396 11.424 52.907", "Si 2.651 8.579 53.809"], "doped": ["Si 1.613 9.619 7.819", "Si 1.961 11.544 9.105", "Si 3.880 7.690 10.466", "Si 3.840 9.614 11.826", "Si 5.764 5.761 13.187", "Si 5.763 7.685 14.550", "Si 7.687 3.833 15.912", "Si 7.684 5.756 17.274", "Si 1.613 1.920 7.820", "Si 1.961 3.844 9.105", "Si 3.880 11.540 10.466", "Si 3.840 1.915 11.826", "Si 5.764 9.611 13.188", "Si 5.763 11.535 14.550", "Si 7.687 7.682 15.912", "Si 7.684 9.606 17.274", "Si 1.613 5.769 7.819", "Si 1.961 7.694 9.105", "Si 3.881 3.840 10.465", "Si 3.840 5.764 11.826", "Si 5.764 1.912 13.188", "Si 5.763 3.836 14.549", "Si 7.687 11.532 15.912", "Si 7.684 1.907 17.274", "Si 5.462 9.619 7.820", "Si 5.810 11.544 9.105", "Si 0.031 7.690 10.465", "Si 7.689 9.614 11.826", "Si 1.914 5.761 13.187", "Si 1.914 7.685 14.550", "Si 3.837 3.833 15.911", "Si 3.834 5.756 17.274", "Si 5.462 1.920 7.820", "Si 5.811 3.844 9.105", "Si 0.031 11.540 10.465", "Si 7.690 1.915 11.826", "Si 1.914 9.611 13.188", "Si 1.914 11.535 14.550", "Si 3.837 7.682 15.912", "Si 3.834 9.606 17.274", "Si 5.462 5.769 7.820", "Si 5.810 7.694 9.105", "Si 0.031 3.840 10.465", "Si 7.689 5.764 11.826", "Si 1.914 1.912 13.188", "Si 1.914 3.836 14.549", "Si 3.837 11.532 15.912", "Si 3.834 1.907 17.273", "H 0.140 9.620 7.616", "H 2.180 9.619 6.446", "H 0.139 1.919 7.617", "H 2.179 1.920 6.447", "H 0.139 5.769 7.616", "H 2.180 5.769 6.446", "H 6.028 9.619 6.447", "H 3.989 9.619 7.618", "H 3.989 1.920 7.618", "H 6.028 1.920 6.446", "H 6.028 5.769 6.447", "H 3.989 5.769 7.619", "Si 1.909 1.905 18.636", "Si 1.906 3.827 20.000", "Si 3.830 11.525 21.360", "Si 3.827 1.898 22.724", "Si 5.751 9.598 24.082", "Si 5.745 11.518 25.450", "Si 7.672 7.672 26.811", "Si 7.665 9.594 28.181", "Si 1.903 5.750 29.523", "Si 1.881 7.662 30.907", "Si 3.809 3.797 32.247", "Si 1.908 5.753 18.637", "Si 1.906 7.677 19.999", "Si 3.829 3.825 21.362", "Si 3.827 5.748 22.725", "Si 5.750 1.895 24.088", "Si 5.749 3.818 25.452", "Si 7.669 11.515 26.812", "Si -0.029 1.886 28.177", "Si 1.890 9.589 29.546", "Si 1.903 11.503 30.925", "Si 3.812 7.663 32.256", "Si 1.909 9.603 18.637", "Si 1.906 11.528 19.997", "Si 3.830 7.674 21.362", "Si 3.826 9.599 22.722", "Si 5.752 5.745 24.089", "Si 5.750 7.674 25.444", "Si -0.024 3.815 26.814", "Si -0.027 5.745 28.168", "Si 1.893 1.878 29.545", "Si 1.898 3.823 30.873", "Si 3.835 -0.028 32.303", "Si 5.758 1.905 18.635", "Si 5.755 3.827 19.999", "Si 7.679 11.526 21.358", "Si 7.676 1.897 22.724", "Si 1.899 9.599 24.082", "Si 1.898 11.518 25.452", "Si 3.819 7.675 26.795", "Si 3.815 9.582 28.177", "Si 5.732 5.746 29.509", "Si 5.740 7.643 30.900", "Si 7.665 3.868 32.210", "Si 5.758 5.753 18.637", "Si 5.755 7.677 19.999", "Si 7.679 3.824 21.362", "Si 7.675 5.748 22.723", "Si 1.900 1.893 24.086", "Si 1.897 3.818 25.446", "Si 3.821 11.513 26.818", "Si 3.818 1.890 28.179", "Si 5.737 9.579 29.543", "Si 5.730 11.508 30.894", "Si 7.655 7.617 32.281", "Si 5.758 9.603 18.636", "Si 5.755 11.528 19.997", "Si 7.679 7.674 21.361", "Si 7.676 9.601 22.720", "Si 1.899 5.745 24.085", "Si 1.893 7.674 25.441", "Si 3.819 3.814 26.809", "Si 3.815 5.752 28.149", "Si 5.745 1.892 29.539", "Si 5.729 3.836 30.877", "Si 7.649 11.491 32.249", "Si 3.773 5.727 33.589", "Si 5.826 1.957 34.969", "Si 5.660 3.835 36.427", "Si 0.117 11.246 37.831", "Si 3.868 9.568 33.646", "Si 5.650 5.700 34.970", "Si 5.678 7.571 36.413", "Al 7.542 4.551 37.872", "Si 3.822 1.909 33.670", "Si 5.780 9.553 35.069", "Si 5.895 0.013 36.299", "Si 0.074 7.206 37.738", "Si -0.038 5.709 33.698", "Si 1.785 1.949 34.903", "Si 1.850 3.743 36.450", "Si 3.806 0.595 37.122", "Si 7.646 9.550 33.615", "Si 1.930 5.678 35.065", "Si 1.940 7.672 36.353", "Si 3.800 2.905 37.557", "Si 7.637 1.933 33.499", "Si 1.898 9.543 34.922", "Si 1.776 -0.033 36.153", "Si 3.754 7.670 37.907", "Ti 1.768 3.312 39.173", "Ti 4.664 9.136 40.074", "Si 3.163 7.207 40.522", "Si 3.238 5.405 38.947", "Si 2.487 4.324 41.367", "Ti 2.477 0.513 42.930", "Ti 5.571 6.349 43.825", "Si 4.055 4.382 44.198", "Si 4.748 5.317 41.657", "Si 4.002 2.475 42.591", "Ti 5.539 0.260 39.159", "Ti 0.923 6.190 40.053", "Si 7.030 4.348 40.431", "Si 7.108 2.255 39.059", "Si 6.310 1.376 41.368", "Ti 6.317 9.166 42.978", "Ti 1.725 3.464 43.827", "Si 0.189 1.526 44.233", "Si 0.877 2.443 41.677", "Si 0.138 11.163 42.691", "Ti 1.533 9.029 39.191", "Ti 4.750 3.383 39.996", "Si 3.239 1.424 40.438", "Si 3.117 11.006 39.067", "Si 2.402 10.055 41.398", "Ti 2.465 6.285 42.951", "Ti 5.574 0.565 43.857", "Si 4.036 10.162 44.231", "Si 4.699 11.071 41.707", "Si 3.989 8.259 42.633", "Ti 5.553 6.371 39.152", "Ti 0.912 0.448 40.171", "Si 7.086 10.038 40.673", "Si 6.695 9.182 38.564", "Si 6.300 7.258 41.322", "Ti 6.321 3.394 42.923", "Ti 1.719 9.214 43.858", "Si 0.190 7.261 44.222", "Si 0.876 8.150 41.682", "Si 0.137 5.376 42.594", "Si 3.295 1.530 45.107", "Ti 3.297 9.276 46.698", "Ti 6.409 3.551 47.589", "Si 4.877 1.595 47.962", "Si 5.569 2.534 45.432", "Si 4.826 11.239 46.352", "Si 4.129 10.291 48.869", "Ti 4.123 6.482 50.447", "Ti 7.245 0.753 51.348", "Si 5.715 10.346 51.710", "Si 6.415 11.290 49.179", "Si 5.658 8.441 50.103", "Si 4.971 7.536 52.580", "Ti 4.974 3.731 54.163", "Si 7.246 8.537 52.907", "Si 6.501 5.692 53.809", "Si 7.145 10.184 45.142", "Ti 7.149 6.384 46.698", "Ti 2.560 0.662 47.593", "Si 1.027 10.256 47.965", "Si 1.719 11.189 45.437", "Si 0.975 8.346 46.350", "Si 0.280 7.402 48.868", "Ti 0.275 3.595 50.448", "Ti 3.395 9.413 51.350", "Si 1.867 7.456 51.710", "Si 2.565 8.401 49.179", "Si 1.809 5.552 50.103", "Si 1.121 4.649 52.580", "Ti 1.124 0.843 54.163", "Si 3.396 5.649 52.907", "Si 2.651 2.805 53.809", "Si 3.291 7.302 45.121", "Ti 3.303 3.504 46.690", "Ti 6.408 9.320 47.601", "Si 4.879 7.361 47.964", "Si 5.564 8.293 45.448", "Si 4.825 5.468 46.333", "Si 4.132 4.516 48.863", "Ti 4.124 0.710 50.449", "Ti 7.245 6.525 51.350", "Si 5.717 4.569 51.710", "Si 6.413 5.515 49.180", "Si 5.660 2.667 50.100", "Si 4.971 1.762 52.580", "Ti 4.974 9.505 54.163", "Si 7.246 2.762 52.907", "Si 6.501 11.466 53.809", "Si 7.137 4.426 45.099", "Ti 7.149 0.622 46.693", "Ti 2.561 6.430 47.595", "Si 1.026 4.481 47.965", "Si 1.719 5.409 45.438", "Si 0.984 2.578 46.349", "Si 0.283 1.630 48.864", "Ti 0.274 9.371 50.448", "Ti 3.397 3.639 51.347", "Si 1.868 1.682 51.709", "Si 2.566 2.628 49.176", "Si 1.809 11.328 50.102", "Si 1.121 10.423 52.580", "Ti 1.124 6.618 54.163", "Si 3.396 11.424 52.907", "Si 2.651 8.579 53.809"]}, "notes_on_the_results": {"warnings": ["In r²SCAN a site about halfway to the interior of Si differs from the like site there by −0.12 eV, so that reference depends on its depth or its neighbours."]}, "run_times": ["r²SCAN relaxation in our DFT code, 31 runs (254 to 255 atoms): 388 to 982 s each on 16 vCPUs (AMD EPYC).", "search of the dopant's sites with the learned potential PET-MAD (254 atoms): 1,594 s on 16 vCPUs (AMD EPYC).", "r²SCAN single point in our DFT code, 17 runs (2 to 254 atoms): 3 to 870 s each on 16 vCPUs (AMD EPYC).", "r²SCAN single point in our DFT code, 15 runs (254 to 508 atoms): 238 to 722 s each on 32 vCPUs (AMD EPYC).", "run in our DFT code that needed a larger machine (254 atoms): 429 s on 16 vCPUs (AMD EPYC).", "HSE06 single point in our DFT code, 12 runs (254 atoms): 157 to 563 s each on 32 vCPUs (AMD EPYC).", "HSE06 single point in our DFT code (2 atoms): 7 s on 16 vCPUs (AMD EPYC).", "HSE06 single point in our DFT code (6 atoms): 69 s on 16 vCPUs (AMD EPYC).", "r²SCAN relaxation in our DFT code, 4 runs (508 atoms): 826 to 1,027 s each on 32 vCPUs (AMD EPYC).", "r²SCAN band edges of a bulk crystal in our DFT code, 2 runs (2 atoms): 5 s each on 16 vCPUs (AMD EPYC).", "HSE06 band edges of a bulk crystal in our DFT code (2 atoms): 7 s on 16 vCPUs (AMD EPYC)."]}